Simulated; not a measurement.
{"formula": "Pb(N3)Cl", "space_group": "P2_1/m", "property": "refractive index and optical absorption", "method": {"name": "r²SCAN with spin–orbit coupling, by independent particles, with the shift that would give HSE06's gap without the coupling, and without excitons, local fields or phonons", "program": "dft", "known_error": "In our tests it missed 15 measured gaps of compounds of Tl, Pb or Bi by 0.4 eV on average, mostly too low, and eight refractive indices were 4% too high."}, "notes": ["Each transition is smeared by 0.1 eV, which limits how well an onset is placed.", "Local fields, which are strong in a molecule or a molecular ion, would lower the index most along its bonds, and can halve the birefringence.", "In our tests on five halides of Tl or Pb, HSE06's gap with the coupling was 0.4 to 1.0 eV narrower than the measured one.", "The remaining notes are on the crystal's structure and ground state.", "r²SCAN makes azides too stable beside N₂. So an azide can seem stable though the real one would release energy by giving off N₂.", "Without spin–orbit coupling, the gap in r²SCAN of a halide of Tl or Pb is typically about 10% too narrow.", "With spin–orbit coupling a gap in r²SCAN is usually too narrow, so it needn't be nearer the real one than the gap without."], "structure": {"cell": {"a": 5.416, "b": 4.248, "c": 7.599, "beta": 100.84}, "sites": [["Pb", "2e", 0.1668, 0.25, 0.2641], ["N", "2e", 0.1288, 0.25, 0.8777], ["N", "2e", 0.3435, 0.25, 0.8645], ["N", "2e", 0.5552, 0.25, 0.8555], ["Cl", "2e", 0.7384, 0.25, 0.4512]], "relaxed_in": "r²SCAN", "starting_structure": "a calculated one from the Open Quantum Materials Database"}, "values": {"refractive_index_at_long_wavelengths": 2.33, "electronic_permittivity": 5.42, "refractive_index_at_589_nm": 2.48, "refractive_index_at_589_nm_by_polarisation": {"nearly perpendicular to the ab plane": 2.13, "along b": 2.14, "at 5° from a": 3.04}, "birefringence_at_long_wavelengths": 0.752, "birefringence_at_589_nm": 0.906, "abbe_number": 11, "onset_of_direct_absorption_at_1_per_μm_eV": 3.47, "onset_above_band_gap_eV": 0.29, "onset_of_direct_absorption_at_10_per_μm_eV": 3.51, "direct_absorption_at_589_nm_per_μm": 0, "efficiency_of_an_ideal_solar_cell_0.5_μm_thick_by_direct_absorption_percent": 1.3}, "ground_state": {"method": "r²SCAN", "program": "dft", "energy_above_hull_meV_per_atom": 293, "magnetic_order": "none"}, "notes_on_the_results": {"notes": ["Every transition is moved up by 0.56 eV, which without the coupling would make the least direct gap 3.84 eV, as in HSE06. The coupling narrows r²SCAN's least direct gap by 0.37 eV, to 2.91 eV, which the shift makes 3.47 eV. It narrows r²SCAN's band gap by 0.64 eV, and the same change turns the 3.83 eV in HSE06 into 3.18 eV.", "Some polarisation reaches 1 per μm at 3.47 eV, and at 3.60 eV all of them do, a spread of 0.13 eV. The first polarisation lies along a and the last perpendicular to the ab plane, 90° apart.", "Up to 10 eV, the mean ε₂, smoothed by 0.1 eV, has peaks of 7.2 at 4.4 eV and 7.5 at 5.8 eV.", "Sunlight (AM1.5G) offers 1.1 mA/cm² above the band gap of 3.18 eV, of which a film 500 nm thick on a mirror, with no reflection at its front, absorbs 0.5 by direct transitions. With only the radiative loss of a perfect absorber with that gap, a film's efficiency would be 1.3%.", "Without the coupling, by the same functional and shift, absorption would reach 1 per μm at 3.84 eV, which is 0.01 eV above its band gap of 3.83 eV; the spread between polarisations would be 0.44 eV; the index at 589 nm would be 2.39; the Abbe number would be 14.7; a film's efficiency would be 0.2%."]}, "run_times": {"this_property": ["r²SCAN single point, 2 runs (10 atoms): 6 s (60 k-points) and 14 s (240 k-points) on 4 vCPUs (AMD EPYC).", "HSE06 single point with band energies (10 atoms, 36 k-points, bands at 5 k-points): 12 s on 16 vCPUs (AMD EPYC).", "r²SCAN+SOC single point with band energies (10 atoms, 60 k-points, with a search for the band edges over many further k-points): 9 s on 16 vCPUs (AMD EPYC).", "r²SCAN+SOC single point with independent-particle optics (10 atoms, 120 k-points, 3,240-point k-mesh for the optics, 142 bands): 5.6 min on 16 vCPUs (AMD EPYC).", "r²SCAN single point with independent-particle optics (10 atoms, 120 k-points, 3,240-point k-mesh for the optics, 71 bands): 57 s on 16 vCPUs (AMD EPYC).", "r²SCAN single point with independent-particle optics (10 atoms, 96 k-points, 48-point k-mesh for the optics, 71 bands, k·p interpolation between the k-points): 33 s on 4 vCPUs (AMD EPYC).", "Together these used 1.9 vCPU-hours."]}}